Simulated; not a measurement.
{"formula": "BaSrNi3", "space_group": "P3m1", "property": "optical response and colour of a metal", "method": {"name": "r²SCAN+rVV10", "program": "dft", "known_error": "In our tests on 21 metals, its reflectance near 633 nm missed the measured one by 4 percentage points in the median, but by 19 to 28 in copper, TiN and AuAl₂, and in an earlier test by 38 in VN."}, "notes": ["The spectrum is that of independent particles, without local fields or spin–orbit coupling. The free electrons' damping isn't calculated, but taken as 0.1 eV. The transitions between bands are smeared by 0.1 eV, and their lifetimes, which would smooth peaks and dips, are left out.", "A reflectance is a flat surface's at normal incidence, and the colour is that of its mirror reflection in daylight. They and ε are means over polarisations. The film is free-standing and has that mean ε, and the sunlight is AM1.5G. The sphere is far smaller than the wavelength, and a value for a range is a mean over photon energy.", "These are the figures of the magnetic order that is given, and can change much with that order. The plasma energy and colour can be far off if the moments are false. Local fields would change ε most for light polarised perpendicular to its layers.", "The lowest plasmon is taken as the first energy at which ε₁ rises through zero with an ε₂ under 2, or under 5 if that zero is sharp. The strongest peak of energy loss can lie far higher."], "caution": "The crystal's structure or ground state is in some doubt; see the notes after the results.", "structure": {"cell": {"a": 4.097, "c": 8.905}, "sites": [["Ba", "1a", 0, 0, 0], ["Sr", "1b", "1/3", "2/3", 0.4537], ["Ni", "1a", 0, 0, 0.6895], ["Ni", "1b", "1/3", "2/3", 0.7598], ["Ni", "1c", "2/3", "1/3", 0.7192]], "relaxed_in": "r²SCAN+rVV10", "starting_structure": "a calculated one from the Open Quantum Materials Database"}, "values": {"unscreened_plasma_energy_of_free_electrons_eV": 2.9, "least_unscreened_plasma_energy_over_polarisations_eV": 2.17, "polarisation_of_plasmon_and_onset": "across c", "lowest_plasmon_eV": 6.78, "interband_onset_eV": null, "reflectance_percent": {"450 nm": 47, "550 nm": 47, "633 nm": 49, "650 nm": 50}, "permittivity_at_633_nm": {"ε1": -2.2, "ε2": 10}, "interband_ε2": {"0.5 eV": 65, "0.75 eV": 43, "1 eV": 28, "1.25 eV": 18, "1.5 eV": 13, "2 eV": 10, "3 eV": 7.7, "5 eV": 3.1}, "plasmonic_quality_−ε1/ε2_at_633_nm": 0.22, "colour_CIELAB": {"L*": 74, "a*": 2, "b*": 0, "C*": 2}, "sunlight_absorbed_by_an_opaque_piece_percent": 44, "daylight_through_a_10_nm_film_percent": 41, "width_of_hyperbolic_range_eV": 0.0, "absorption_of_a_small_sphere_in_water_um2_per_um3": {"400 to 700 nm": 26, "700 to 1350 nm": 8.1}, "mean_interband_ε2_from_800_to_2500_nm": 31}, "ground_state": {"method": "r²SCAN+rVV10", "program": "dft", "energy_above_hull_meV_per_atom": 5, "magnetic_order": "ferromagnetic", "kind_of_order_is_decided_in_this_method": false}, "notes_on_the_results": {"notes": ["The free electrons' plasma energy is 2.90 eV (3.2 across c and 2.2 along c). The plasmon is given for light polarised across c, where the crystal conducts best. With the transitions between bands, the lowest plasmon lies at 6.78 eV, where that polarisation's ε₁ rises through zero and ε₂, with the free electrons' part, is 1.4. By axis, the lowest plasmons are: 6.78 eV across c and none under 8 eV (a zero at 0.42 eV is too damped) along c.", "For light polarised across c, the ε₂ of the transitions between bands is already over 1 at 0.3 eV, the lowest energy that is looked at, so no onset is given. A clear window, in which it stays under 1 just above the plasmon, is looked for only where the plasmon lies under 5 eV.", "At 633 nm, by axis, ε is −5.2 + 11i across c and 3.8 + 9.6i along c. Depending on the polarisation, it reflects 56% across c and 36% along c, a contrast of 20 points.", "The absorption of a small sphere of it in water has no strong, clear peak between 0.5 and 5 eV, but rises to 125 μm² per μm³ by 5 eV. The sphere's plasmon needs ε₁ near −3.5 and a small ε₂.", "From 1.43 eV to 2.96 eV, ε₁ is negative for one polarisation and positive for another, and that is the widest of several such stretches. But to count as hyperbolic it has to be larger in size than ε₂ in both, and no such range is 0.05 eV wide. Within that stretch it comes nearest at 2.36 eV, where ε is −3.9 + 9.3i across c and 3.9 + 9.5i along c.", "The remaining notes are on the crystal's structure and ground state.", "The magnetic order is undecided, since the lowest states are too close to rank with confidence. DFT often gives a metal weak moments that the real one lacks, so this one's may not be real."]}, "run_times": {"this_property": ["r²SCAN+rVV10 single point with independent-particle optics (5 atoms, 882 k-points, 62 empty bands, spin-polarised): 9.0 min on 16 vCPUs (AMD EPYC)."]}}